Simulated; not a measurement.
{"formula": "La2RhAl3", "space_group": "R-3m", "property": "orbital make-up of the electronic states", "method": {"name": "r²SCAN, with Löwdin's projections of the states", "program": "our DFT code", "known_error": "In our tests on 61 crystals, our DFT code and VASP agreed within 0.05 eV on a centre and 1 point on a share nine times in ten, but another choice of orbitals often changes a share by 10 to 60% of itself, and typically moves a centre by 0.1 eV, or by 0.3 for an early metal's d and 0.7 for a metal's p."}, "notes": ["Our DFT code projects the states on free atoms' orbitals, made orthogonal by Löwdin's method, and our own script averages over energy, so counts and shares are approximate.", "A shell's centre is the mean energy of the middle 80% of its filled states, over all its element's atoms, and its marks are the means around their 10% and 90% points. Its count includes its share of the bonds, so a formally empty shell has one too.", "Energies are from the Fermi level, and states are counted down to −12 eV, or −17 for La 5d and Al 3p. A shell may have gaps between its marks, so its centre is a mean and needn't be a level. Weight in a distant band can pull a mark far out, and the centre too.", "Densities of states are of both spins, and are converged to about 5%, except beside narrow peaks and in dips. Those at the Fermi level are averaged over about 0.1 eV, so beside a steep edge they take in its tail.", "The rest of the states lies in shells that aren't named, such as most elements' outer s, or in no orbital, as between the atoms. Most metals' empty p shells aren't projected on, so their neighbours' counts and shares take in part of that weight.", "The d shell of La is wide enough to take in part of the neighbours' states, so its weight in the filled states and at the Fermi level can be too high.", "The f shell of La is empty in the free atom, so its count is mixed in from other states, and its weight in the filled states and at the Fermi level depends much on the projection."], "values": {"filled_shells": {"La 5d": {"electrons_per_atom": 2.4, "centre_eV": -2.2, "lower_mark_eV": -5.7, "upper_mark_eV": -0.4}, "La 4f": {"electrons_per_atom": 0.2, "centre_eV": -1.43, "lower_mark_eV": -3.7, "upper_mark_eV": -0.3}, "Rh 4d": {"electrons_per_atom": 8.4, "centre_eV": -2.27, "lower_mark_eV": -3.6, "upper_mark_eV": -1.0}, "Al 3p": {"electrons_per_atom": 2.0, "centre_eV": -2.67, "lower_mark_eV": -6.3, "upper_mark_eV": -0.6}}, "states_at_the_fermi_level_per_eV_per_atom": 0.49, "mean_states_per_eV_per_atom_in_ranges_from_the_fermi_level": {"−1.5 to 0 eV": 0.66, "−0.3 to 0 eV": 0.46, "0 to 0.3 eV": 0.48, "0 to 1.5 eV": 0.74}, "shares_at_the_fermi_level_percent": {"La 5d": 39, "Al 3p": 22, "Rh 4d": 19, "La 4f": 5, "the rest": 15}, "states_at_the_fermi_level_per_eV_per_atom_of_its_element": {"La 5d": 0.57, "La 4f": 0.076, "Rh 4d": 0.56, "Al 3p": 0.21}}, "structure": {"cell": {"a": 5.629, "c": 13.7}, "sites": [["La", "6c", 0, 0, 0.3746], ["Rh", "3a", 0, 0, 0], ["Al", "9d", 0.5, 0, 0.5]], "relaxed_in": "r²SCAN", "starting_structure": "a calculated one from the Alexandria database"}, "ground_state": {"method": "r²SCAN", "program": "our DFT code", "energy_above_hull_meV_per_atom": 54, "magnetic_order": "none"}, "notes_on_the_results": {"notes": ["Within 1.5 eV of the Fermi level the density of states, per eV and atom and averaged over about 0.1 eV, is highest (1.28) at +1.10 eV. It stays above half of that from +0.73 to +1.43 eV. Within 1.5 eV of the Fermi level it is lowest (0.41) at −0.10 eV.", "The remaining notes are on the crystal's structure and ground state.", "Another structure of this formula, one from Alexandria in space group P6_3/mmc, lies 26 meV per atom below the crystal."]}, "run_times": {"this_property": ["Our DFT code, r²SCAN single point with density of states (6 atoms, 8×8×8 k-mesh, 14×14×14 k-mesh for the density of states): 18 s on 16 vCPUs (Intel Xeon)."]}}